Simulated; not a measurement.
{"formula": "NaNd(SO4)2·H2O", "space_group": "P3_121", "property": "orbital make-up of the electronic states", "method": {"name": "r²SCAN, with Löwdin's projections of the states", "program": "our DFT code", "known_error": "In our tests on 61 crystals, our DFT code and VASP agreed within 0.05 eV on a centre and 1 point on a share nine times in ten, but another choice of orbitals often changes a share by 10 to 60% of itself, and typically moves a centre by 0.1 eV, or by 0.3 for an early metal's d and 0.7 for a metal's p."}, "notes": ["Our DFT code projects the states on free atoms' orbitals, made orthogonal by Löwdin's method, and our own script averages over energy, so counts and shares are approximate.", "A shell's centre is the mean energy of the middle 80% of its filled states, over all its element's atoms, and its marks are the means around their 10% and 90% points. Its count includes its share of the bonds, so a formally empty shell has one too.", "What a shell has below the lowest energy that is counted, as in the 2s bands of N, O and F, is left out, so its count can be short.", "Energies are from the valence-band top, and states are counted down to −12 eV. A shell may have gaps between its marks, so its centre is a mean and needn't be a level. Weight in a distant band can pull a mark far out, and the centre too.", "The shares of the highest filled and the lowest empty state are means over any states that are degenerate with them. Those within 0.3 eV can differ, since a flatter band nearby can outweigh that state.", "The d shell of Nd is wide enough to take in part of the neighbours' states, so its weight in the filled states can be too high.", "The remaining notes are on the crystal's structure and ground state.", "Nd is calculated as trivalent, with its 4f electrons held in the core, so their moment and levels are left out. Its PAW file is pslibrary's, regenerated with an added f projector that was set by agreement with VASP.", "The gap in r²SCAN is usually too narrow, but the 4f levels that are left out, above all Pr's and Tb's, can really lie inside a wide gap, and make the real one narrower still."], "caution": "Some of these results are doubtful; see the notes after them.", "values": {"filled_shells": {"Nd 5d": {"electrons_per_atom": 1.1, "centre_eV": -3.68, "lower_mark_eV": -7.2, "upper_mark_eV": -0.7}, "H 1s": {"electrons_per_atom": 0.3, "centre_eV": -6.5, "lower_mark_eV": -7.0, "upper_mark_eV": -3.9}, "S 3p": {"electrons_per_atom": 1.2, "centre_eV": -5.9, "lower_mark_eV": -6.3, "upper_mark_eV": -4.4}, "O 2p": {"electrons_per_atom": 4.9, "centre_eV": -2.68, "lower_mark_eV": -6.5, "upper_mark_eV": -0.3}}, "shares_within_0.3_eV_of_the_valence_band_top_percent": {"O 2p": 98, "Nd 5d": 1, "the rest": 1}, "shares_within_0.3_eV_of_the_conduction_band_bottom_percent": {"Nd 5d": 17, "H 1s": 8, "O 2p": 4, "S 3p": 1, "the rest": 70}, "shares_of_the_highest_filled_state_percent": {"O 2p": 99, "the rest": 1}, "shares_of_the_lowest_empty_state_percent": {"H 1s": 10, "Nd 5d": 3, "O 2p": 2, "the rest": 84}}, "structure": {"cell": {"a": 6.985, "c": 12.846}, "sites": [["Na", "3a", 0.4738, 0, "1/3"], ["Nd", "3b", 0.4356, 0, "5/6"], ["H", "6c", 0.0532, 0.9516, 0.5361], ["S", "6c", 0.0125, 0.4553, 0.4107], ["O", "3b", 0.081, 0, "5/6"], ["O", "6c", 0.1209, 0.6195, 0.8476], ["O", "6c", 0.1304, 0.391, 0.989], ["O", "6c", 0.1336, 0.6429, 0.338], ["O", "6c", 0.1653, 0.4093, 0.4708]], "relaxed_in": "r²SCAN", "starting_structure": "a measured one from the Crystallography Open Database"}, "ground_state": {"method": "r²SCAN", "program": "our DFT code", "energy_above_hull_meV_per_atom": 0, "magnetic_order_without_4f_moments": "none"}, "notes_on_the_results": {"notes": ["The rest of the states lies in shells that aren't named, such as most elements' outer s, or in no orbital, as between the atoms. At the conduction-band bottom it is so large that the named shells are a poor description. Most metals' empty p shells aren't projected on, so their neighbours' counts and shares take in part of that weight."]}, "run_times": {"this_property": ["Our DFT code, r²SCAN single point with density of states (45 atoms, 48 k-points, 405-point k-mesh for the density of states): 96 s on 16 vCPUs (AMD EPYC)."]}}